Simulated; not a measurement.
{"material": "amorphous La₂O₃", "defect": "W in place of La", "method": "These results are calculated by density functional theory, in the hybrid HSE06 unless a key names another functional. The film is modelled by 6 periodic cells, with no surface, which were chosen from 9 for a low energy and a wide gap. First the learned potential PET-MAD-S 1.6 quenched them from the melt at about 400 K/ps, with springs to keep hot anions from pairing. r²SCAN then aged each by keeping whichever of over 100 local disturbances lowered it, and r²SCAN+rVV10 relaxed it to zero stress. Plain r²SCAN then relaxed its atoms once more. Each site is a random La atom of a cell. The film only relaxes about the defect, and isn't melted or annealed with it, so an impurity that was there during growth may be bonded otherwise. Our plane-wave PAW DFT code relaxed each charge at fixed volume and spin, first in r²SCAN (500 eV) from distorted starts and from the neighbouring charges' structures, and then in HSE06 (450 eV) from the best of those, at Γ. Spin–orbit coupling and zero-point motion are left out. Charged cells have Kumagai and Oba's correction, and vertical levels that of Gake et al., both in our own code, with the film's dielectric constants from perturbation theory in r²SCAN, at Γ in one to three of its cells.", "known_error": "In our tests, mostly on vacancies, H and main-group guests in oxides and nitrides, a site's thermodynamic level in HSE06 moved by 0.05 eV in VASP at the same structures (root mean square), by 0.2 in a cell four times as large, and by 0.2 with 60% more starts, which moved a mean of six sites by 0.1. Most hardly moved, and a few by 1 eV or more. Those starts moved HSE06's vertical levels by 0.4 eV, and formation energies in both HSE06 and r²SCAN by 0.2, apart from two sites in Si₃N₄. Where we compared them, HSE06's gaps of such cells lay from about 1.5 eV under measured ones (SiO₂ and AlN) to about 1 over (Nb₂O₅), so whether a level near an edge is in a real film's gap isn't settled.", "check_against_measurements": "In HSE06, eleven vertical levels in amorphous oxides were 0.9 eV from measured absorption, photoemission and detrapping energies (root mean square), which misses our bar of 0.6, though an absorption also has the attraction that these leave out. The error in a change was 1.2 eV, against 2.1 for predicting none. HSE06's thermodynamic levels in two silicate glasses failed against redox potentials in melts: under 80% of pairs were in order, and changes were worse than predicting none. A melt compensates each charge and these cells don't, and the errors follow the defect's charge, by about 1 eV for each unit.", "definitions": "A level is the Fermi level at which two relaxed charges are equal in energy, whatever barrier lies between them. A vertical level keeps the atoms of its first charge, and has no attraction between electron and hole. Each method's edges are its own highest filled and lowest empty levels of the same cell with nothing added. They can be tail states, and they and the film's own traps can lie on the miscoordinated atoms that a fast quench leaves. U is the level at which a charge gains an electron less that at which it loses one. It is given only at sites where every carrier is on or beside the defect, and the spin on the W changes in both steps with no bond between anions made or broken, so its mean needn't be the difference of the mean levels. A carrier counts as spread if under about half of it lies in a sphere of 15 atoms' volume. So small a cell can't hold a shallow, hydrogen-like state. A state with no unpaired electron is spin-restricted. Each method has its own state of each charge, which is the lowest that it found, except that one with a spread carrier has to be 0.7 eV lower to count, and one with a carrier trapped elsewhere 0.5 eV. Charges that weren't tried can be lower, as the film itself can trap further carriers. A bond is any contact within 0.45 Å of the covalent radii's sum that no third atom bridges at over 80°. Formation energies have the Fermi level at the method's own valence edge, and exchange atoms with bcc W and double hcp La. They leave out what the glass itself gained, where undoing the defect shows a gain. If the W held all the change, its formal valence would be the charge plus 3. An atom's spin or share is that in its Voronoi cell.", "charges_tried": ["+3", "+2", "+1", "0", "−1"], "site": "3 of 6", "place_angstrom": [7.29, 0.26, 8.06], "bonds_of_the_La_that_was_there_in_r2scan": "O at 2.38, O at 2.42, O at 2.43, O at 2.45, O at 2.45, O at 2.55 Å", "the_host_cells_atoms_by_number_of_bonds_in_r2scan": {"La": {"5": 4, "6": 26, "7": 11, "8": 1}, "O": {"3": 3, "4": 49, "5": 10, "6": 1}}, "structure_before_relaxing_made_from_the_r2scan_host": {"lattice_angstrom": [[12.016, 0.162, -0.108], [0.164, 12.496, -0.089], [-0.107, -0.09, 12.37]], "positions_angstrom": {"La1": [8.09, 1.04, 2.44], "La2": [10.42, 8.41, 5.29], "La3": [-0.1, 2.39, 2.33], "La4": [3.98, 11.62, 10.92], "La5": [6.99, 3.82, 8.95], "La6": [6.84, 1.63, 11.67], "La7": [10.46, 0.33, 5.22], "La8": [6.87, 6.96, 11.58], "La9": [8.24, 8.17, 2.29], "La10": [6.95, 2.65, 5.37], "La11": [9.88, 7.03, 9.17], "La12": [1.73, 8.96, 7.64], "La13": [0.61, 5.46, 6.5], "La14": [4.09, 5.59, 7.23], "La15": [5.44, 10.59, 2.0], "La16": [4.31, 4.54, 11.42], "La17": [10.5, 10.83, 1.85], "La18": [5.06, 8.24, 4.88], "La19": [2.74, 5.06, 3.24], "La20": [1.53, 2.1, 5.25], "La21": [10.28, 0.56, 11.14], "La22": [1.36, 2.12, 11.33], "La23": [0.82, 9.83, 11.17], "La24": [10.09, 4.97, 3.71], "La25": [1.81, 8.53, 3.94], "La26": [10.39, 3.1, 8.25], "La27": [10.23, 10.38, 8.37], "La28": [7.69, 10.49, 11.68], "La29": [0.91, -0.04, 8.38], "La30": [6.61, 9.13, 8.41], "La31": [4.17, 1.62, 1.96], "La32": [3.94, 2.12, 8.11], "La33": [3.46, 7.8, 0.71], "La34": [1.84, 11.6, 1.88], "La35": [6.62, 4.45, 1.97], "La36": [7.77, 6.21, 6.21], "La37": [7.89, 10.69, 4.97], "La38": [4.38, 11.75, 5.57], "La39": [9.56, 4.2, 12.11], "La40": [11.58, 7.22, 1.03], "La41": [1.01, 6.06, 10.17], "O42": [9.82, 9.05, 0.65], "O43": [1.26, 7.61, 11.94], "O44": [11.86, 8.51, 9.18], "O45": [8.92, 2.59, 10.29], "O46": [5.72, 7.41, 7.06], "O47": [6.34, 10.86, 6.94], "O48": [0.58, 9.56, 2.28], "O49": [10.22, 6.06, 5.81], "O50": [6.15, 2.35, 3.12], "O51": [3.91, 8.79, 2.81], "O52": [0.32, 0.38, 3.64], "O53": [2.62, 3.73, 6.58], "O54": [11.26, 2.4, 12.38], "O55": [11.62, 11.53, 9.78], "O56": [3.37, 6.47, 4.98], "O57": [8.02, 0.51, 4.67], "O58": [4.53, 4.22, 9.1], "O59": [2.13, 6.62, 8.14], "O60": [2.72, 0.95, 9.76], "O61": [5.93, 1.59, 9.54], "O62": [8.09, 8.43, 10.17], "O63": [5.25, 2.86, 0.33], "O64": [6.81, 4.64, 11.18], "O65": [5.87, 10.48, 10.16], "O66": [5.72, 10.38, 4.26], "O67": [11.59, 5.16, 8.44], "O68": [8.32, 2.35, 7.31], "O69": [7.88, 10.73, 2.4], "O70": [11.08, 4.86, 1.6], "O71": [0.34, 4.13, 4.52], "O72": [11.8, 1.82, 9.55], "O73": [8.12, 6.11, 1.14], "O74": [1.67, 6.81, 2.33], "O75": [3.26, 9.58, 5.79], "O76": [7.74, 4.77, 4.2], "O77": [6.17, 4.46, 6.73], "O78": [0.59, 7.74, 5.82], "O79": [8.89, 12.37, 12.69], "O80": [10.71, 6.13, 11.22], "O81": [5.46, 1.21, 6.56], "O82": [3.86, 12.18, 3.16], "O83": [8.54, 5.4, 8.36], "O84": [1.99, 4.29, 11.29], "O85": [2.57, 0.61, 6.73], "O86": [9.27, 11.73, 6.82], "O87": [14.35, 10.63, 9.37], "O88": [2.57, 0.74, 0.43], "O89": [5.75, -0.14, 0.42], "O90": [3.02, 10.16, 12.54], "O91": [4.43, 5.47, 1.65], "O92": [7.6, 8.12, 4.58], "O93": [12.02, 11.83, 0.25], "O94": [8.65, 11.66, 9.81], "O95": [4.6, 6.82, 11.29], "O96": [10.21, 10.54, 4.2], "O97": [9.96, 2.22, 3.42], "O98": [6.44, 8.77, 0.72], "O99": [10.35, 7.37, 3.17], "O100": [0.09, 10.6, 7.09], "O101": [2.34, 2.74, 2.95], "O102": [8.15, 2.97, 0.99], "O103": [11.69, 1.76, 6.62], "O104": [8.92, 8.48, 7.31], "W105": [7.29, 0.26, 8.06]}}, "gap_in_hse06_ev": 4.67, "gap_in_r2scan_ev": 3.67, "levels": [{"charges": "+3/+2", "above_valence_edge_in_hse06_ev": 3.24, "below_conduction_edge_in_hse06_ev": 1.42, "above_valence_edge_in_r2scan_ev": 2.48}, {"charges": "+2/+1", "above_valence_edge_in_hse06_ev": 3.27, "below_conduction_edge_in_hse06_ev": 1.4, "above_valence_edge_in_r2scan_ev": 2.53}, {"charges": "+1/0", "above_valence_edge_in_hse06_ev": 3.85, "below_conduction_edge_in_hse06_ev": 0.81, "above_valence_edge_in_r2scan_ev": 3.16}, {"charges": "0/−1", "above_valence_edge_in_hse06_ev": 4.13, "below_conduction_edge_in_hse06_ev": 0.53, "above_valence_edge_in_r2scan_ev": 3.41}], "vertical_levels": [{"from_charge": "+3", "to_charge": "+2", "above_valence_edge_in_hse06_ev": 4.36, "below_conduction_edge_in_hse06_ev": 0.31}, {"from_charge": "+2", "to_charge": "+3", "above_valence_edge_in_hse06_ev": 1.51, "below_conduction_edge_in_hse06_ev": 3.16}, {"from_charge": "+2", "to_charge": "+1", "above_valence_edge_in_hse06_ev": 4.33, "below_conduction_edge_in_hse06_ev": 0.34}, {"from_charge": "+1", "to_charge": "+2", "above_valence_edge_in_hse06_ev": 2.12, "below_conduction_edge_in_hse06_ev": 2.55}, {"from_charge": "0", "to_charge": "+1", "above_valence_edge_in_hse06_ev": 2.8, "below_conduction_edge_in_hse06_ev": 1.87}, {"from_charge": "−1", "to_charge": "0", "above_valence_edge_in_hse06_ev": 3.19, "below_conduction_edge_in_hse06_ev": 1.48}], "u_by_charge_in_hse06_ev": {"+2": 0.03, "+1": 0.58, "0": 0.28}, "states_in_hse06": [{"charge": "+3", "unpaired_electrons": 0, "lowest_of_the_charges_tried_at_fermi_levels": "below 3.24 eV", "formation_energy_in_r2scan_ev": -2.3, "correction_included_in_hse06_ev": 0.36, "bonds_of_the_added_W": "O at 1.81, O at 1.82, O at 1.87, O at 1.90, O at 1.93 Å", "unpaired_electrons_tried_in_either_method": [0], "starts": {"HSE06": 2, "r²SCAN": 13}, "largest_force_ev_per_angstrom": 0.05, "relaxed_positions_of_atoms_that_moved_over_0.15_angstrom": {"La1": [8.27, 1.08, 2.38], "La3": [0.14, 2.4, 2.23], "La4": [4.07, 11.39, 10.72], "La6": [6.8, 1.41, 11.6], "La7": [10.62, 0.37, 5.09], "La10": [6.83, 2.51, 5.32], "La20": [1.49, 2.25, 5.39], "La27": [10.32, 10.34, 8.26], "La28": [7.63, 10.35, 11.72], "La30": [6.77, 9.11, 8.31], "La31": [4.09, 1.9, 1.99], "La33": [3.3, 8.0, 0.69], "La35": [6.74, 4.39, 2.09], "La37": [7.9, 10.88, 4.92], "La38": [4.07, 11.89, 5.29], "O47": [6.59, 11.5, 7.3], "O50": [6.29, 2.21, 3.02], "O52": [0.46, 0.4, 3.72], "O53": [2.6, 3.76, 6.77], "O55": [11.47, 11.53, 9.78], "O56": [3.52, 6.44, 5.04], "O57": [8.21, 0.61, 4.65], "O58": [4.61, 4.03, 9.14], "O61": [6.22, 1.17, 9.17], "O63": [4.93, 2.34, -0.17], "O65": [5.83, 10.13, 10.07], "O66": [5.71, 10.51, 4.47], "O68": [8.06, 1.88, 7.49], "O69": [7.87, 10.85, 2.52], "O71": [0.42, 4.28, 4.59], "O79": [8.79, 12.33, 12.54], "O81": [5.08, 1.3, 6.1], "O82": [3.91, 12.22, 2.95], "O83": [8.59, 5.22, 8.28], "O86": [9.12, 12.0, 7.01], "O88": [2.02, 1.26, 0.93], "O89": [5.83, -0.52, 0.11], "O90": [2.89, 10.26, 12.44], "O91": [4.44, 4.52, 1.85], "O94": [8.43, 11.94, 9.55], "O95": [4.55, 6.71, 11.69], "O97": [10.15, 2.17, 3.26], "O98": [6.57, 8.88, 0.7], "O101": [2.42, 2.8, 3.3], "O102": [8.04, 2.88, 0.85], "O103": [11.55, 1.83, 6.63], "W105": [7.55, 0.2, 8.16]}}, {"charge": "+2", "unpaired_electrons": 1, "carriers": "on or beside the defect", "lowest_of_the_charges_tried_at_fermi_levels": "above 3.24 eV and below 3.27 eV", "formation_energy_in_r2scan_ev": 0.18, "correction_included_in_hse06_ev": 0.15, "bonds_of_the_added_W": "O at 1.84, O at 1.90, O at 1.94, O at 1.94, O at 1.98 Å", "atoms_with_most_spin": [{"atom": "W105", "spin": 0.63}], "unpaired_electrons_tried_in_either_method": [1], "starts": {"HSE06": 3, "r²SCAN": 16}, "largest_force_ev_per_angstrom": 0.016, "relaxed_positions_of_atoms_that_moved_over_0.15_angstrom": {"La1": [8.38, 1.13, 2.51], "La2": [10.3, 8.33, 5.22], "La3": [0.16, 2.33, 2.23], "La4": [4.24, 11.03, 10.49], "La5": [7.03, 4.03, 9.09], "La6": [6.78, 1.35, 11.62], "La7": [10.86, 0.13, 5.12], "La8": [6.69, 6.96, 11.46], "La9": [8.29, 7.99, 2.27], "La10": [7.18, 2.6, 5.56], "La12": [1.58, 8.99, 7.57], "La13": [0.55, 5.64, 6.59], "La15": [5.55, 10.69, 2.01], "La16": [4.3, 4.33, 11.63], "La20": [1.47, 2.37, 5.52], "La22": [1.52, 2.03, 11.33], "La23": [0.65, 9.87, 11.04], "La24": [10.23, 4.86, 3.76], "La27": [10.03, 10.42, 8.32], "La28": [7.81, 10.3, 11.73], "La30": [6.82, 8.89, 8.33], "La31": [4.14, 1.89, 2.19], "La33": [3.25, 8.04, 0.66], "La34": [1.94, 11.59, 1.74], "La35": [6.76, 4.33, 2.09], "La36": [7.77, 6.03, 6.21], "La37": [7.9, 10.93, 4.87], "La38": [4.12, 11.72, 5.46], "O43": [1.14, 7.68, 11.83], "O44": [11.68, 8.68, 9.0], "O45": [9.07, 2.87, 10.19], "O46": [5.7, 7.38, 6.88], "O47": [5.4, 11.17, 8.19], "O50": [6.4, 2.19, 3.25], "O52": [0.18, 0.08, 3.35], "O53": [2.54, 3.81, 6.88], "O55": [11.36, 11.59, 9.69], "O57": [8.53, 0.61, 4.95], "O60": [2.88, 0.85, 9.76], "O61": [6.17, 1.58, 9.23], "O62": [8.72, 9.09, 9.93], "O63": [4.99, 2.31, 0.06], "O64": [6.64, 4.6, 11.33], "O65": [5.86, 9.25, 10.35], "O66": [5.73, 10.41, 4.52], "O67": [11.48, 5.25, 8.5], "O68": [8.56, 3.66, 7.19], "O69": [7.73, 11.24, 2.57], "O71": [0.48, 4.37, 4.65], "O72": [11.94, 1.77, 9.6], "O74": [1.78, 6.83, 2.21], "O75": [3.08, 9.67, 5.69], "O77": [5.96, 4.3, 6.73], "O81": [5.79, 0.81, 6.79], "O83": [7.58, 6.4, 9.09], "O86": [7.86, 11.1, 7.33], "O87": [14.19, 10.6, 9.23], "O88": [2.09, 1.26, 1.05], "O89": [5.82, -0.64, -0.11], "O90": [2.9, 10.22, 12.28], "O91": [4.43, 4.44, 1.99], "O92": [7.53, 7.95, 4.51], "O94": [7.99, 12.17, 9.71], "O95": [4.54, 6.61, 11.85], "O97": [10.21, 2.38, 3.34], "O98": [6.68, 8.88, 0.82], "O100": [-0.2, 10.87, 6.93], "O101": [2.39, 2.74, 3.43], "O102": [8.08, 2.81, 0.9], "O104": [9.0, 8.37, 7.2], "W105": [6.61, -0.1, 8.35]}}, {"charge": "+1", "unpaired_electrons": 0, "carriers": "on or beside the defect", "lowest_of_the_charges_tried_at_fermi_levels": "above 3.27 eV and below 3.85 eV", "formation_energy_in_r2scan_ev": 2.72, "correction_included_in_hse06_ev": 0.01, "bonds_of_the_added_W": "O at 1.90, O at 1.91, O at 1.96, O at 1.98, O at 2.10 Å", "other_minima": [{"uncorrected_energy_over_this_in_hse06_ev": 0.21, "unpaired_electrons": 2}], "unpaired_electrons_tried_in_either_method": [0, 2], "starts": {"HSE06": 2, "r²SCAN": 27}, "largest_force_ev_per_angstrom": 0.025, "relaxed_positions_of_atoms_that_moved_over_0.15_angstrom": {"La1": [8.36, 1.11, 2.53], "La2": [10.29, 8.32, 5.22], "La3": [0.14, 2.32, 2.22], "La4": [4.31, 11.05, 10.35], "La5": [7.02, 4.02, 9.11], "La6": [6.74, 1.31, 11.62], "La7": [10.85, 0.11, 5.11], "La8": [6.69, 6.97, 11.45], "La9": [8.29, 7.99, 2.26], "La10": [7.14, 2.5, 5.64], "La12": [1.56, 8.98, 7.56], "La13": [0.55, 5.62, 6.58], "La15": [5.55, 10.7, 2.03], "La16": [4.29, 4.34, 11.63], "La17": [10.65, 10.87, 1.8], "La20": [1.47, 2.34, 5.49], "La22": [1.52, 2.02, 11.32], "La23": [0.68, 9.89, 11.02], "La24": [10.22, 4.84, 3.75], "La27": [9.99, 10.44, 8.33], "La28": [7.8, 10.3, 11.72], "La30": [6.8, 8.89, 8.28], "La31": [4.14, 1.87, 2.2], "La33": [3.25, 8.07, 0.63], "La34": [1.97, 11.59, 1.73], "La35": [6.76, 4.31, 2.12], "La36": [7.77, 5.97, 6.21], "La37": [7.9, 10.9, 4.9], "La38": [4.2, 11.68, 5.65], "O43": [1.14, 7.68, 11.81], "O44": [11.68, 8.67, 9.0], "O45": [9.07, 2.92, 10.18], "O46": [5.72, 7.33, 6.85], "O47": [5.36, 11.11, 7.98], "O50": [6.39, 2.17, 3.28], "O52": [0.16, 0.07, 3.33], "O53": [2.52, 3.8, 6.86], "O55": [11.37, 11.59, 9.68], "O57": [8.53, 0.58, 4.96], "O58": [4.55, 4.17, 9.24], "O60": [2.87, 0.86, 9.74], "O61": [6.21, 1.6, 9.22], "O62": [8.71, 9.1, 9.92], "O63": [4.96, 2.3, 0.05], "O64": [6.63, 4.61, 11.34], "O65": [5.86, 9.25, 10.32], "O66": [5.73, 10.39, 4.51], "O68": [8.55, 3.71, 7.18], "O69": [7.73, 11.24, 2.59], "O71": [0.47, 4.36, 4.64], "O74": [1.78, 6.84, 2.19], "O75": [3.09, 9.61, 5.71], "O77": [5.92, 4.24, 6.75], "O81": [5.66, 0.83, 6.8], "O82": [3.95, 12.19, 3.04], "O83": [7.58, 6.39, 9.1], "O86": [7.82, 11.03, 7.37], "O87": [14.2, 10.61, 9.17], "O88": [2.08, 1.27, 1.04], "O89": [5.84, -0.64, -0.08], "O90": [2.91, 10.24, 12.24], "O91": [4.43, 4.45, 1.98], "O92": [7.56, 7.99, 4.5], "O93": [12.06, 11.8, 0.09], "O94": [8.09, 12.2, 9.7], "O95": [4.52, 6.62, 11.83], "O97": [10.2, 2.37, 3.33], "O98": [6.69, 8.87, 0.8], "O100": [-0.23, 10.87, 6.92], "O101": [2.39, 2.74, 3.41], "O102": [8.06, 2.79, 0.9], "O104": [9.02, 8.36, 7.2], "W105": [6.62, -0.09, 8.43]}}, {"charge": "0", "unpaired_electrons": 1, "carriers": "on or beside the defect", "lowest_of_the_charges_tried_at_fermi_levels": "above 3.85 eV and below 4.13 eV", "formation_energy_in_r2scan_ev": 5.88, "bonds_of_the_added_W": "O at 1.90, O at 2.00, O at 2.00, O at 2.16, O at 2.17 Å", "atoms_with_most_spin": [{"atom": "W105", "spin": 0.69}], "other_minima": [{"uncorrected_energy_over_this_in_hse06_ev": 0.22, "unpaired_electrons": 3}], "unpaired_electrons_tried_in_either_method": [1, 3], "starts": {"HSE06": 2, "r²SCAN": 29}, "largest_force_ev_per_angstrom": 0.025, "relaxed_positions_of_atoms_that_moved_over_0.15_angstrom": {"La1": [8.35, 1.12, 2.53], "La2": [10.28, 8.32, 5.22], "La3": [0.13, 2.34, 2.23], "La4": [4.33, 11.05, 10.29], "La5": [7.03, 4.01, 9.13], "La6": [6.73, 1.33, 11.65], "La7": [10.85, 0.11, 5.11], "La8": [6.67, 6.98, 11.43], "La9": [8.3, 8.0, 2.25], "La10": [7.12, 2.47, 5.68], "La12": [1.55, 8.96, 7.55], "La13": [0.55, 5.61, 6.57], "La16": [4.28, 4.35, 11.64], "La17": [10.65, 10.88, 1.79], "La20": [1.51, 2.33, 5.52], "La22": [1.49, 2.04, 11.32], "La23": [0.68, 9.89, 11.0], "La24": [10.21, 4.85, 3.75], "La27": [9.97, 10.46, 8.32], "La28": [7.8, 10.33, 11.7], "La30": [6.77, 8.95, 8.27], "La31": [4.14, 1.87, 2.2], "La32": [4.05, 2.09, 8.22], "La33": [3.24, 8.07, 0.62], "La34": [1.96, 11.61, 1.69], "La35": [6.75, 4.33, 2.13], "La36": [7.77, 5.96, 6.23], "La37": [7.88, 10.87, 4.88], "La38": [4.27, 11.59, 5.91], "O43": [1.13, 7.69, 11.81], "O44": [11.68, 8.67, 9.0], "O45": [9.09, 2.97, 10.18], "O46": [5.73, 7.31, 6.84], "O47": [5.29, 11.01, 7.95], "O50": [6.39, 2.19, 3.3], "O52": [0.12, 0.08, 3.31], "O53": [2.52, 3.8, 6.87], "O55": [11.37, 11.6, 9.67], "O57": [8.53, 0.57, 4.94], "O58": [4.54, 4.18, 9.26], "O60": [2.85, 0.85, 9.76], "O61": [6.22, 1.66, 9.32], "O62": [8.71, 9.12, 9.92], "O63": [4.94, 2.31, 0.06], "O64": [6.62, 4.61, 11.36], "O65": [5.84, 9.21, 10.32], "O66": [5.69, 10.42, 4.51], "O67": [11.47, 5.26, 8.48], "O68": [8.55, 3.72, 7.17], "O69": [7.73, 11.23, 2.57], "O71": [0.46, 4.33, 4.64], "O74": [1.77, 6.85, 2.19], "O75": [3.09, 9.54, 5.74], "O77": [5.92, 4.22, 6.77], "O81": [5.67, 0.84, 6.81], "O82": [3.95, 12.19, 2.83], "O83": [7.59, 6.38, 9.12], "O86": [7.82, 11.0, 7.32], "O87": [14.2, 10.61, 9.14], "O88": [2.05, 1.31, 1.04], "O89": [5.85, -0.65, -0.11], "O90": [2.89, 10.23, 12.22], "O91": [4.43, 4.49, 1.98], "O93": [12.04, 11.8, 0.06], "O94": [8.19, 12.26, 9.74], "O95": [4.5, 6.63, 11.81], "O97": [10.17, 2.4, 3.33], "O98": [6.71, 8.86, 0.76], "O100": [-0.23, 10.87, 6.91], "O101": [2.39, 2.74, 3.43], "O102": [8.05, 2.81, 0.92], "O104": [9.03, 8.34, 7.21], "W105": [6.72, -0.08, 8.47]}}, {"charge": "−1", "unpaired_electrons": 2, "carriers": "on or beside the defect", "lowest_of_the_charges_tried_at_fermi_levels": "above 4.13 eV", "formation_energy_in_r2scan_ev": 9.29, "correction_included_in_hse06_ev": 0.1, "bonds_of_the_added_W": "O at 2.00, O at 2.02, O at 2.10, O at 2.17, O at 2.26 Å", "atoms_with_most_spin": [{"atom": "W105", "spin": 1.36}, {"atom": "O61", "spin": 0.12, "from_the_added_atom_angstrom": 2.0, "bonds": "W at 2.02, La at 2.38, La at 2.41, La at 2.44 Å"}, {"atom": "O94", "spin": 0.1, "from_the_added_atom_angstrom": 2.0, "bonds": "W at 2.00, La at 2.64, La at 2.70, La at 2.71, La at 2.80 Å"}], "other_minima": [{"uncorrected_energy_over_this_in_hse06_ev": -0.17, "unpaired_electrons": 2, "carriers": "some trapped elsewhere in the film"}, {"uncorrected_energy_over_this_in_hse06_ev": 0.05, "unpaired_electrons": 4, "carriers": "some trapped elsewhere in the film"}, {"uncorrected_energy_over_this_in_hse06_ev": 0.19, "unpaired_electrons": 0, "carriers": "some trapped elsewhere in the film"}, {"uncorrected_energy_over_this_in_hse06_ev": 0.39, "unpaired_electrons": 0}, {"uncorrected_energy_over_this_in_hse06_ev": 0.43, "unpaired_electrons": 4}], "unpaired_electrons_tried_in_either_method": [0, 2, 4], "starts": {"HSE06": 6, "r²SCAN": 32}, "largest_force_ev_per_angstrom": 0.032, "relaxed_positions_of_atoms_that_moved_over_0.15_angstrom": {"La1": [8.34, 1.12, 2.52], "La2": [10.27, 8.33, 5.23], "La3": [0.14, 2.35, 2.24], "La4": [4.34, 11.04, 10.28], "La5": [7.04, 4.04, 9.13], "La6": [6.7, 1.29, 11.58], "La7": [10.85, 0.1, 5.13], "La8": [6.66, 7.01, 11.42], "La9": [8.3, 8.01, 2.26], "La10": [7.09, 2.47, 5.67], "La12": [1.53, 8.97, 7.56], "La13": [0.56, 5.61, 6.56], "La15": [5.55, 10.69, 2.02], "La16": [4.28, 4.36, 11.62], "La20": [1.54, 2.32, 5.51], "La23": [0.69, 9.9, 11.01], "La24": [10.21, 4.86, 3.74], "La27": [9.94, 10.49, 8.36], "La28": [7.81, 10.35, 11.68], "La30": [6.78, 8.95, 8.28], "La31": [4.14, 1.87, 2.16], "La32": [4.09, 2.06, 8.25], "La33": [3.24, 8.08, 0.63], "La34": [1.95, 11.61, 1.7], "La35": [6.76, 4.33, 2.1], "La36": [7.76, 5.96, 6.22], "La37": [7.87, 10.91, 4.92], "La38": [4.28, 11.59, 5.94], "O43": [1.14, 7.69, 11.82], "O44": [11.7, 8.66, 9.03], "O45": [9.12, 3.02, 10.17], "O46": [5.73, 7.32, 6.84], "O47": [5.26, 10.96, 7.96], "O50": [6.38, 2.2, 3.28], "O52": [0.15, 0.1, 3.35], "O53": [2.52, 3.82, 6.85], "O55": [11.39, 11.61, 9.68], "O57": [8.53, 0.6, 4.95], "O61": [6.28, 1.75, 9.28], "O62": [8.72, 9.11, 9.94], "O63": [4.89, 2.29, 0.0], "O64": [6.61, 4.64, 11.37], "O65": [5.84, 9.19, 10.34], "O66": [5.69, 10.42, 4.52], "O68": [8.55, 3.72, 7.16], "O69": [7.73, 11.24, 2.6], "O70": [11.25, 4.86, 1.61], "O71": [0.46, 4.32, 4.62], "O74": [1.77, 6.84, 2.2], "O75": [3.08, 9.53, 5.74], "O77": [5.94, 4.27, 6.74], "O79": [9.0, 12.28, 12.72], "O81": [5.65, 0.88, 6.75], "O82": [3.96, 12.19, 2.8], "O83": [7.59, 6.4, 9.13], "O86": [7.84, 10.94, 7.35], "O87": [14.19, 10.61, 9.14], "O88": [2.03, 1.32, 1.04], "O89": [5.85, -0.66, -0.07], "O90": [2.88, 10.22, 12.24], "O91": [4.43, 4.49, 1.95], "O93": [12.04, 11.79, 0.08], "O94": [8.28, 12.22, 9.8], "O95": [4.49, 6.64, 11.8], "O97": [10.16, 2.42, 3.3], "O98": [6.72, 8.86, 0.78], "O100": [-0.24, 10.88, 6.92], "O101": [2.42, 2.74, 3.42], "O102": [8.04, 2.8, 0.89], "O104": [9.05, 8.31, 7.23], "W105": [6.64, -0.1, 8.54]}}]}